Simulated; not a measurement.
{"formula": "Li5ReO5", "space_group": "C2/m", "property": "refractive index and optical absorption", "method": {"name": "r²SCAN by independent particles, moved to HSE06's gap, without excitons, local fields, phonons or spin–orbit coupling", "program": "dft", "known_error": "We have no test on magnets, and in our tests on 54 other crystals with direct gaps over 1.2 eV, it missed the refractive index measured below the gap by 3% on average."}, "notes": ["Spin–orbit coupling, which is left out, may change the gap and this spectrum.", "The onsets share the error of HSE06's gap. In our one test on a magnet of a 4d or 5d metal HSE06's gap was about 2 eV wider than the measured one, and in 44 magnetic insulators of 3d metals it missed by 0.7 eV on average.", "The remaining notes are on the crystal's structure and ground state.", "The ground state's two gaps alone don't show whether spin–orbit coupling has inverted the bands.", "The magnetic orders were compared without spin–orbit coupling, which is strong on Re, and can change which is lowest.", "r²SCAN can choose the wrong magnetic order, or give one to a crystal that really has none."], "caution": "Some of these results are doubtful; see the notes after them.", "values": {"refractive_index_at_long_wavelengths": 2.21, "electronic_permittivity": 4.87, "refractive_index_at_589_nm": 2.27, "refractive_index_at_589_nm_by_polarisation": {"along a": 1.72, "perpendicular to the ab plane": 2.02, "along b": 2.9}, "birefringence_at_long_wavelengths": 0.512, "birefringence_at_589_nm": 1.181, "abbe_number": null, "onset_of_direct_absorption_at_1_per_μm_eV": 1.65, "onset_above_band_gap_eV": 0.23, "onset_of_direct_absorption_at_10_per_μm_eV": 2.82, "direct_absorption_at_589_nm_per_μm": 1.7, "efficiency_of_an_ideal_solar_cell_0.5_μm_thick_by_direct_absorption_percent": 23.5}, "structure": {"cell": {"a": 9.588, "b": 3.944, "c": 5.729, "beta": 108.44}, "sites": [["Li", "2a", 0, 0, 0], ["Li", "4i", 0.2911, 0, 0.1578], ["Li", "4i", 0.3113, 0, 0.6377], ["Re", "2c", 0, 0, 0.5], ["O", "2d", 0, 0.5, 0.5], ["O", "4i", 0.1465, 0, 0.3268], ["O", "4i", 0.155, 0, 0.8182]], "relaxed_in": "r²SCAN", "starting_structure": "a calculated one from the Open Quantum Materials Database"}, "ground_state": {"method": "r²SCAN", "program": "dft", "energy_above_hull_meV_per_atom": 41, "magnetic_order": "antiferromagnetic"}, "notes_on_the_results": {"notes": ["Every transition is moved up by 1.19 eV, which makes the least direct gap 1.44 eV, as in HSE06. The band gap in HSE06 is 1.42 eV, and without phonons nothing is absorbed between the two.", "The transition across r²SCAN's least direct gap is forbidden or nearly so: its Kane energy 2|p|²/m is under 0.01 eV. No transition at that point up to 3.0 eV higher has a mean Kane energy of 1 eV.", "Some polarisation reaches 1 per μm at 1.46 eV, and at 1.73 eV all of them do, a spread of 0.27 eV. The first polarisation lies at 30° from c and the last at 15° from b, 85° apart.", "Up to 8 eV, the mean ε₂, smoothed by 0.1 eV, has peaks of 1.2 at 1.9 eV, 12 at 2.9 eV, 2.9 at 4.9 eV and 3.8 at 6.4 eV.", "Light of 589 nm lies above the direct gap, so the index there is the real part of a complex one, which we haven't tested and which can change fast with the wavelength. The mean index rises by 0.3696 from 656 to 486 nm, for an Abbe number of 3.5, which doesn't count, since the crystal absorbs at or near those wavelengths.", "Sunlight (AM1.5G) offers 32.1 mA/cm² above the band gap of 1.42 eV, of which a film 500 nm thick on a mirror, with no reflection at its front, absorbs 22.9. With only the radiative loss of a perfect absorber with that gap, a film's efficiency would be 23.5%. That is as uncertain as the absorption near the edge.", "The shift exceeds the gap that it corrects, so the strength of the absorption near the edge is uncertain. Where that absorption is strong, the index is uncertain too, even at long wavelengths. In a magnet one shift for all transitions is crude, and those within an ion's own shell, which colour many such crystals, are missing. If p, d or f levels of Re form a band edge, spin–orbit coupling mixes them, which can brighten a weak or forbidden transition, though not one that parity forbids, and can shrink the spread between polarisations.", "HSE06 can hold up moments and open a false gap in a compound of a 4d or 5d metal that is really a metal, as many ruthenates and molybdates are.", "The remaining notes are on the crystal's structure and ground state.", "Against the structure on which the magnetic orders were first compared, the lowest one's relaxation strains the crystal by up to 2.5% and shifts atoms by up to 0.09 Å.", "Without a U, the gap in r²SCAN of a compound with moments on an open d shell can be several times too narrow."]}, "run_times": {"this_property": ["HSE06 single point with band energies (22 atoms, 36 k-points, bands at 7 k-points, spin-polarised): 29 s on 16 vCPUs (Intel Xeon).", "r²SCAN single point with independent-particle optics (22 atoms, 200 k-points, 122 bands, k·p interpolation between the k-points, spin-polarised): 52 s on 16 vCPUs (Intel Xeon).", "r²SCAN single point with independent-particle optics (22 atoms, 200 k-points, 1 k-point for the optics, 35 empty bands, spin-polarised): 31 s on 16 vCPUs (Intel Xeon).", "Together these used 30 vCPU-minutes."]}}